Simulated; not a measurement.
{"formula": "Sr3Pd2In9", "space_group": "Immm", "property": "plasma frequency and Fermi velocity", "method": {"name": "r²SCAN", "program": "The DFT code and BoltzTraP2 26.3.1", "known_error": "In our tests on 28 metals, its plasma frequencies missed the measured ones by 13% in the median and were mostly too high, most of all in the magnets Fe and FeSn, at 1.7 and 2.6 times the measured."}, "notes": ["BoltzTraP2 interpolated the bands from 2106 irreducible k-points. The sums over the Fermi surface are at 300 K, without spin–orbit coupling. The plasma frequency is Drude's, unscreened. All electrons are taken to have one mean free path λ, which isn't calculated. Correlations that make electrons heavier are left out."], "values": {"plasma_frequency_eV": 3.42, "rms_fermi_velocity_1e5_m_per_s": 5.79, "resistivity_times_mean_free_path_1e-16_ohm_m2": 25.8, "lowest_plasma_frequency_eV": 3.15, "highest_plasma_frequency_eV": 3.77, "resistivity_times_mean_free_path_along_best_axis_1e-16_ohm_m2": 22.1, "resistivity_times_mean_free_path_along_worst_axis_1e-16_ohm_m2": 29.7}, "structure": {"cell": {"a": 4.749, "b": 11.008, "c": 13.665}, "sites": [["Sr", "2a", 0, 0, 0], ["Sr", "4i", 0, 0, 0.3114], ["Pd", "4h", 0, 0.2054, 0.5], ["In", "2d", 0.5, 0, 0.5], ["In", "8l", 0, 0.2824, 0.1266], ["In", "8l", 0, 0.3649, 0.3407]], "relaxed_in": "r²SCAN", "starting_structure": "a calculated one from the Alexandria database"}, "ground_state": {"method": "r²SCAN", "program": "dft", "energy_above_hull_meV_per_atom": 46, "magnetic_order": "none"}, "notes_on_the_results": {"notes": ["The plasma frequency is 3.77 eV along a, 3.30 along b and 3.15 along c, with a root mean square of 3.42. On their own k-mesh, these sums have 0.34 states per eV and atom at the Fermi level.", "The resistivity times λ is 22.1 × 10⁻¹⁶ Ω m² along a, 26.9 along c and 29.7 along b, with a harmonic mean of 25.8."]}, "run_times": {"this_property": ["r²SCAN single point with band energies, 10 runs (14 atoms, 135 k-points): from 14 s (bands at 54 k-points) to 2.3 min (bands at 1,053 k-points) on 16 vCPUs, summing to 11 min.", "BoltzTraP2, band interpolation and Boltzmann transport, 5 runs (14 atoms, 9 bands): from 4 s (54 irreducible k-points) to 28 s (2,106 irreducible k-points) on 4 vCPUs, summing to 48 s.", "Together these used 2.9 vCPU-hours."]}}